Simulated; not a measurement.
{"material": "amorphous Si₄O₅N₂", "defect": "H in place of N", "method": "These results are calculated by density functional theory, in the hybrid HSE06 unless a key names another functional. The film is modelled by 6 periodic cells, with no surface, which were chosen from 32 for a low energy, a wide gap and few dangling bonds. First learned NEP potentials quenched them from the melt at about 4 K/ps and a chosen density, with springs against gas molecules, and the learned PET-MAD-S 1.6 annealed those. r²SCAN then aged each by keeping whichever of over 100 local disturbances lowered it, and r²SCAN+rVV10 relaxed it to zero stress. Plain r²SCAN then relaxed its atoms once more. Each site is a random N atom of a cell. The film only relaxes about the defect, and isn't melted or annealed with it, so an impurity that was there during growth may be bonded otherwise. Our plane-wave PAW DFT code relaxed each charge at fixed volume and spin, first in r²SCAN (500 eV) from distorted starts and from the neighbouring charges' structures, and then in HSE06 (450 eV) from the best of those, at the k-point (¼, ¼, ¼), with Γ too for the band edges. Spin–orbit coupling and zero-point motion are left out. Charged cells have Kumagai and Oba's correction, and vertical levels that of Gake et al., both in our own code, with the film's dielectric constants from perturbation theory in r²SCAN, at Γ in one to three of its cells.", "known_error": "In our tests, mostly on vacancies, H and main-group guests in oxides and nitrides, a site's thermodynamic level in HSE06 moved by 0.05 eV in VASP at the same structures (root mean square), by 0.2 in a cell four times as large, and by 0.2 with 60% more starts, which moved a mean of six sites by 0.1. Most hardly moved, and a few by 1 eV or more. Those starts moved HSE06's vertical levels by 0.4 eV, and formation energies in both HSE06 and r²SCAN by 0.2, apart from two sites in Si₃N₄. Where we compared them, HSE06's gaps of such cells lay from about 1.5 eV under measured ones (SiO₂ and AlN) to about 1 over (Nb₂O₅), so whether a level near an edge is in a real film's gap isn't settled.", "check_against_measurements": "We found no measured level of an identified defect in an amorphous nitride. In HSE06, eleven vertical levels in amorphous oxides were 0.9 eV from measured absorption, photoemission and detrapping energies (root mean square), which misses our bar of 0.6, though an absorption also has the attraction that these leave out. The error in a change was 1.2 eV, against 2.1 for predicting none. HSE06's thermodynamic levels in two silicate glasses failed against redox potentials in melts: under 80% of pairs were in order, and changes were worse than predicting none. A melt compensates each charge and these cells don't, and the errors follow the defect's charge, by about 1 eV for each unit.", "warnings": ["Some of these results are doubtful; see the notes after them."], "definitions": "A level is the Fermi level at which two relaxed charges are equal in energy, whatever barrier lies between them. A vertical level keeps the atoms of its first charge, and has no attraction between electron and hole. Each method's edges are its own highest filled and lowest empty levels of the same cell with nothing added. They can be tail states, and they and the film's own traps can lie on the miscoordinated atoms that a fast quench leaves. U is the level at which a charge gains an electron less that at which it loses one. It is given only at sites where every carrier is on or beside the defect, so its mean needn't be the difference of the mean levels. A carrier counts as spread if under about half of it lies in a sphere of 15 atoms' volume. So small a cell can't hold a shallow, hydrogen-like state. A state with no unpaired electron is spin-restricted. Each method has its own state of each charge, which is the lowest that it found, except that one with a spread carrier has to be 0.7 eV lower to count, and one with a carrier trapped elsewhere 0.5 eV. Charges that weren't tried can be lower, as the film itself can trap further carriers. A bond is any contact within 0.45 Å of the covalent radii's sum that no third atom bridges at over 80°. Formation energies have the Fermi level at the method's own valence edge, and exchange atoms with H₂ molecules and N₂ molecules. They leave out what the glass itself gained, where undoing the defect shows a gain. An atom's spin or share is that in its Voronoi cell.", "charges_tried": ["+2", "+1", "0", "−1"], "site": "3 of 6", "place_angstrom": [10.66, 8.31, 9.76], "bonds_of_the_N_that_was_there_in_r2scan": "Si at 1.73, Si at 1.73, Si at 1.74 Å", "the_host_cells_atoms_by_number_of_bonds_in_r2scan": {"N": {"2": 1, "3": 19}, "O": {"2": 49, "3": 1}, "Si": {"4": 40}}, "structure_before_relaxing_made_from_the_r2scan_host": {"lattice_angstrom": [[11.6, 0.267, -0.137], [0.267, 11.379, 0.111], [-0.137, 0.111, 11.269]], "positions_angstrom": {"N1": [6.32, 10.65, 8.86], "N2": [9.03, 11.58, 1.66], "N3": [0.38, 2.73, 5.43], "N4": [5.75, 4.04, 0.46], "N5": [9.39, 2.13, 3.01], "N6": [0.46, 5.58, 5.05], "N7": [8.71, 9.1, 3.46], "N8": [8.63, 5.84, 7.69], "N9": [0.14, 0.65, 1.58], "N10": [6.67, 2.21, 2.33], "N11": [10.75, 4.31, 6.97], "N12": [6.75, 9.85, 6.01], "N13": [4.08, 11.04, 10.7], "N14": [3.14, 1.03, 8.37], "N15": [11.04, 7.17, 7.24], "N16": [11.23, 8.55, 4.75], "N17": [7.51, 11.49, 4.0], "N18": [1.23, 5.93, 2.29], "N19": [3.11, 2.29, 5.88], "O20": [8.53, 3.52, 9.01], "O21": [10.58, 6.41, 0.52], "O22": [11.06, 1.41, 7.45], "O23": [10.73, 4.4, 2.2], "O24": [3.9, 9.74, 8.29], "O25": [10.17, 6.84, 2.97], "O26": [8.75, 8.47, 7.62], "O27": [2.94, 11.08, 1.73], "O28": [3.9, 3.63, 8.17], "O29": [2.16, 3.85, 3.79], "O30": [10.66, 10.77, 3.22], "O31": [3.96, 5.94, 7.03], "O32": [4.07, 2.56, 1.99], "O33": [8.33, 3.08, 0.31], "O34": [1.47, 10.13, 3.6], "O35": [3.3, 7.2, 0.8], "O36": [1.34, 1.04, 10.48], "O37": [1.55, 10.59, 7.69], "O38": [4.62, 1.1, 4.02], "O39": [4.81, 9.13, 1.45], "O40": [5.85, 6.69, 0.59], "O41": [3.05, 4.59, 0.67], "O42": [1.83, 1.27, 3.64], "O43": [1.87, 7.54, 6.35], "O44": [5.56, 0.97, 6.52], "O45": [10.76, 10.06, 7.71], "O46": [6.25, 8.66, 4.02], "O47": [3.63, 11.07, 6.06], "O48": [3.56, 2.44, 10.71], "O49": [9.65, 4.41, 4.5], "O50": [1.16, 6.38, 10.83], "O51": [8.02, 4.45, 2.36], "O52": [11.61, 11.2, 5.51], "O53": [8.81, 10.16, 10.03], "O54": [7.75, 1.23, 9.98], "O55": [11.31, 10.87, 10.62], "O56": [6.25, 4.62, 7.84], "O57": [5.22, 0.18, 1.65], "O58": [1.4, 2.96, 7.97], "O59": [4.95, 8.57, 10.26], "O60": [7.26, 5.57, 10.06], "O61": [10.77, 5.58, 9.39], "O62": [6.6, 7.23, 6.44], "O63": [3.04, 6.22, 4.48], "O64": [4.67, 5.67, 9.63], "O65": [4.3, 8.2, 5.75], "O66": [10.1, 9.19, 1.02], "O67": [8.22, 11.56, 7.68], "O68": [10.29, 2.01, 10.48], "O69": [8.93, 7.15, 5.3], "Si70": [2.94, 1.07, 10.08], "Si71": [4.12, 3.39, 0.61], "Si72": [5.16, 1.51, 2.57], "Si73": [10.22, 0.91, 2.2], "Si74": [3.32, 6.95, 5.93], "Si75": [3.11, 10.95, 7.59], "Si76": [11.1, 5.98, 1.97], "Si77": [7.33, 9.91, 4.32], "Si78": [1.48, 0.11, 2.59], "Si79": [4.7, 5.01, 8.13], "Si80": [7.89, 1.13, 2.8], "Si81": [7.65, 4.85, 8.64], "Si82": [8.73, 2.47, 10.25], "Si83": [4.25, 1.02, 5.56], "Si84": [11.66, 11.25, 7.12], "Si85": [5.82, 5.58, 10.8], "Si86": [10.34, 5.67, 7.84], "Si87": [4.74, 7.85, 0.46], "Si88": [5.88, 8.44, 5.6], "Si89": [10.32, 8.54, 8.07], "Si90": [9.41, 10.02, 2.23], "Si91": [8.19, 7.19, 6.76], "Si92": [10.2, 9.68, 10.7], "Si93": [9.71, 7.88, 4.1], "Si94": [9.41, 3.85, 3.0], "Si95": [1.88, 2.52, 4.67], "Si96": [2.24, 5.98, 0.85], "Si97": [0.07, 2.6, 7.14], "Si98": [2.92, 2.53, 7.57], "Si99": [11.06, 4.46, 5.28], "Si100": [11.49, 0.99, 10.96], "Si101": [11.18, 6.78, 10.39], "Si102": [7.14, 3.5, 1.34], "Si103": [1.76, 5.41, 3.88], "Si104": [6.72, 11.09, 7.17], "Si105": [0.36, 7.08, 5.94], "Si106": [4.88, 10.02, 9.55], "Si107": [7.88, 11.23, 9.26], "Si108": [11.73, 10.12, 4.33], "Si109": [4.36, 10.63, 1.11], "H110": [10.66, 8.31, 9.76]}}, "gap_in_hse06_ev": 5.06, "gap_in_r2scan_ev": 4.09, "levels": [{"charges": "+2/+1", "above_valence_edge_in_hse06_ev": 2.12, "below_conduction_edge_in_hse06_ev": 2.94, "above_valence_edge_in_r2scan_ev": 1.32, "notes_on_hse06": ["Here the spin changes on the atoms beside the H, and hardly on the H itself."]}, {"charges": "+1/0", "above_valence_edge_in_hse06_ev": 2.21, "below_conduction_edge_in_hse06_ev": 2.86, "above_valence_edge_in_r2scan_ev": 1.51, "notes_on_hse06": ["Here the spin changes on the atoms beside the H, and hardly on the H itself."]}, {"charges": "0/−1", "above_valence_edge_in_hse06_ev": 3.66, "below_conduction_edge_in_hse06_ev": 1.4, "above_valence_edge_in_r2scan_ev": 2.76, "notes_on_hse06": ["Here a carrier lies mainly on the film's atoms beyond the defect's first neighbours at charge −1, in a trap that the film has anyway or that the defect made."]}], "vertical_levels": [{"from_charge": "+1", "to_charge": "+2", "above_valence_edge_in_hse06_ev": -0.41, "below_conduction_edge_in_hse06_ev": 5.48, "notes_on_hse06": ["Here it lies within the valence band."]}, {"from_charge": "+1", "to_charge": "0", "above_valence_edge_in_hse06_ev": 4.42, "below_conduction_edge_in_hse06_ev": 0.64}], "u_by_charge_in_hse06_ev": {"+1": 0.08}, "gained_by_the_glass_itself_in_hse06_ev": 0.05, "states_in_hse06": [{"charge": "+2", "unpaired_electrons": 0, "lowest_of_the_charges_tried_at_fermi_levels": "below 2.12 eV", "formation_energy_in_hse06_ev": 0.46, "formation_energy_in_r2scan_ev": 2.17, "correction_included_in_hse06_ev": 0.82, "bonds_of_the_added_H": "Si at 1.47 Å", "other_minima": [{"uncorrected_energy_over_this_in_hse06_ev": 0.27, "unpaired_electrons": 0}], "unpaired_electrons_tried_in_either_method": [0], "starts": {"HSE06": 2, "r²SCAN": 8}, "largest_force_ev_per_angstrom": 0.018, "relaxed_positions_of_atoms_that_moved_over_0.15_angstrom": {"N2": [9.26, 11.66, 1.3], "N5": [9.28, 2.05, 2.91], "N7": [8.72, 8.95, 3.82], "N8": [8.63, 5.96, 7.79], "N10": [6.62, 2.14, 2.14], "N12": [6.6, 9.98, 5.84], "N16": [11.07, 8.6, 5.18], "N17": [7.71, 11.0, 3.15], "O25": [10.38, 6.96, 3.01], "O26": [8.8, 8.56, 7.05], "O27": [2.83, 10.81, 1.82], "O30": [10.48, 10.77, 3.24], "O31": [4.06, 5.84, 6.94], "O34": [1.28, 10.13, 3.77], "O37": [1.56, 10.7, 7.31], "O38": [4.86, 1.24, 4.08], "O42": [1.95, 1.16, 3.74], "O43": [1.93, 7.39, 6.38], "O44": [5.67, 1.12, 6.53], "O47": [3.84, 11.11, 6.07], "O49": [9.65, 4.24, 4.49], "O52": [11.21, 11.32, 5.54], "O53": [8.62, 10.18, 10.13], "O55": [11.05, 10.93, 10.89], "O57": [5.0, 0.19, 1.73], "O66": [9.52, 9.22, 1.22], "O69": [8.97, 6.71, 5.26], "Si77": [7.24, 9.76, 4.23], "Si80": [7.88, 1.1, 2.35], "Si89": [10.39, 8.69, 7.0], "Si90": [9.05, 10.04, 2.56], "Si91": [8.16, 7.09, 6.64], "Si92": [9.56, 10.52, 11.38], "Si93": [9.69, 7.69, 4.23], "Si105": [0.48, 6.89, 6.0], "Si108": [11.51, 10.2, 4.45], "H110": [10.85, 8.07, 9.84]}}, {"charge": "+1", "unpaired_electrons": 1, "carriers": "on or beside the defect", "lowest_of_the_charges_tried_at_fermi_levels": "above 2.12 eV and below 2.21 eV", "formation_energy_in_hse06_ev": 2.59, "formation_energy_in_r2scan_ev": 3.49, "correction_included_in_hse06_ev": 0.12, "bonds_of_the_added_H": "Si at 1.47 Å", "atoms_with_most_spin": [{"atom": "Si89", "spin": 0.57, "from_the_added_atom_angstrom": 2.4, "bonds": "O at 1.63, O at 1.64, N at 1.78 Å"}, {"atom": "H110", "spin": 0.12}], "unpaired_electrons_tried_in_either_method": [1], "starts": {"HSE06": 1, "r²SCAN": 16}, "largest_force_ev_per_angstrom": 0.013, "relaxed_positions_of_atoms_that_moved_over_0.15_angstrom": {"N2": [9.3, 11.7, 1.28], "N7": [8.76, 8.93, 3.8], "N9": [0.24, 0.76, 1.64], "N10": [6.67, 2.12, 2.16], "N12": [6.63, 9.98, 5.83], "N17": [7.78, 11.01, 3.17], "O26": [8.74, 8.59, 7.16], "O34": [1.36, 10.22, 3.7], "O35": [3.18, 7.22, 0.67], "O37": [1.55, 10.68, 7.39], "O38": [4.89, 1.12, 4.07], "O41": [3.23, 4.6, 0.89], "O42": [1.99, 1.26, 3.69], "O47": [3.79, 11.1, 6.07], "O49": [9.7, 4.28, 4.44], "O50": [1.27, 5.84, 10.82], "O52": [11.28, 11.18, 5.52], "O53": [8.63, 10.23, 10.13], "O55": [11.07, 10.95, 10.89], "O62": [6.63, 7.28, 6.29], "O66": [9.53, 9.24, 1.2], "O69": [9.07, 6.78, 5.28], "Si77": [7.3, 9.75, 4.23], "Si80": [7.95, 1.1, 2.36], "Si89": [10.17, 8.59, 7.96], "Si90": [9.11, 10.03, 2.58], "Si92": [9.58, 10.55, 11.38], "Si93": [9.8, 7.7, 4.18], "Si101": [11.39, 6.61, 10.37], "H110": [11.44, 8.0, 9.87]}}, {"charge": "0", "unpaired_electrons": 0, "carriers": "on or beside the defect", "lowest_of_the_charges_tried_at_fermi_levels": "above 2.21 eV and below 3.66 eV", "formation_energy_in_hse06_ev": 4.79, "formation_energy_in_r2scan_ev": 5.0, "bonds_of_the_added_H": "Si at 1.45 Å", "shortest_new_or_shortened_unbridged_contacts_between_the_films_cations": ["Si92–Si101 at 2.51 Å"], "unpaired_electrons_tried_in_either_method": [0, 2], "starts": {"HSE06": 1, "r²SCAN": 23}, "largest_force_ev_per_angstrom": 0.03, "relaxed_positions_of_atoms_that_moved_over_0.15_angstrom": {"N2": [9.13, 11.75, 1.49], "N7": [8.73, 9.01, 3.62], "N11": [10.86, 4.46, 7.06], "N12": [6.67, 9.91, 5.88], "N15": [11.0, 7.28, 7.07], "N17": [7.64, 11.1, 3.31], "O21": [10.55, 6.2, 0.6], "O23": [10.77, 4.32, 2.35], "O26": [8.7, 8.5, 7.46], "O30": [10.52, 10.85, 3.25], "O34": [1.39, 10.11, 3.44], "O36": [1.27, 0.89, 10.45], "O41": [2.97, 4.66, 0.55], "O45": [10.61, 10.25, 7.26], "O50": [1.07, 6.74, 10.98], "O52": [11.8, 11.34, 5.34], "O53": [8.88, 9.94, 9.95], "O54": [7.78, 1.07, 9.93], "O55": [11.23, 10.69, 10.85], "O57": [5.15, 0.31, 1.58], "O61": [10.69, 6.19, 9.42], "O66": [9.61, 9.24, 1.2], "Si77": [7.3, 9.74, 4.23], "Si80": [7.88, 1.19, 2.57], "Si84": [11.69, 11.38, 6.94], "Si86": [10.37, 5.87, 7.87], "Si89": [10.29, 8.74, 7.71], "Si90": [9.03, 10.22, 2.41], "Si92": [10.1, 9.48, 10.98], "Si101": [11.04, 7.17, 10.67], "Si107": [7.93, 11.06, 9.24], "H110": [10.82, 8.73, 9.06]}}, {"charge": "−1", "unpaired_electrons": 1, "carriers": "some trapped elsewhere in the film", "lowest_of_the_charges_tried_at_fermi_levels": "above 3.66 eV", "formation_energy_in_hse06_ev": 8.46, "formation_energy_in_r2scan_ev": 7.76, "correction_included_in_hse06_ev": 0.35, "bonds_of_the_added_H": "Si at 1.44 Å", "shortest_new_or_shortened_unbridged_contacts_between_the_films_cations": ["Si92–Si101 at 2.56 Å"], "atoms_with_most_spin": [{"atom": "Si90", "spin": 0.67, "from_the_added_atom_angstrom": 4.7, "bonds": "O at 1.66, N at 1.72, N at 1.75 Å"}], "other_minima": [{"uncorrected_energy_over_this_in_hse06_ev": 1.17, "unpaired_electrons": 1, "carriers": "on or beside the defect"}], "unpaired_electrons_tried_in_either_method": [1], "starts": {"HSE06": 2, "r²SCAN": 21}, "largest_force_ev_per_angstrom": 0.036, "relaxed_positions_of_atoms_that_moved_over_0.15_angstrom": {"N12": [6.59, 9.85, 5.97], "N15": [11.0, 7.23, 7.05], "N17": [7.35, 11.56, 3.98], "O25": [10.21, 6.94, 2.86], "O26": [8.66, 8.57, 6.93], "O30": [10.71, 11.16, 3.72], "O34": [1.43, 10.0, 3.48], "O37": [1.59, 10.58, 8.11], "O50": [1.19, 6.57, 10.88], "O52": [12.19, 10.97, 5.7], "O53": [9.0, 10.0, 9.95], "O54": [7.89, 1.11, 9.89], "O61": [10.79, 6.01, 9.35], "O62": [6.57, 7.13, 6.16], "O67": [8.22, 11.41, 7.62], "O69": [8.95, 6.95, 5.03], "Si73": [10.2, 0.78, 2.36], "Si84": [11.81, 11.21, 7.23], "Si89": [10.1, 8.59, 7.64], "Si90": [8.74, 9.84, 1.86], "Si91": [8.16, 7.08, 6.44], "Si92": [10.36, 9.49, 10.78], "Si101": [11.2, 7.1, 10.51], "Si107": [8.02, 11.09, 9.24], "H110": [9.79, 8.16, 8.97]}}], "notes_on_the_results": {"warnings": ["HSE06 often shares a hole between two O in silica, as at five of our six sites of Al there, where spin resonance finds it on one.", "In Si₃N₄, in both HSE06 and r²SCAN, a longer search lowered a few sites of defects in place of N by 2 eV or more, as the network rebonded about them, so these formation energies are the least settled."]}}